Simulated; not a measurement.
{"formula": "Sr8AuN4", "space_group": "R-3m", "property": "surface energy and work function", "of": {"face": "(0 0 0 1)", "termination": "half a plane of Au, with 4 Sr at 2.22 Å beneath it as cut"}, "method": {"name": "r²SCAN+rVV10 on a slab", "program": "dft", "known_error": "In our r²SCAN tests, work functions were 0.2 eV too low on average and up to 0.7 (37 faces of 16 crystals), and five elements' mean surface energies within 21% of measurement; compounds' are untested."}, "notes": ["The surface stress is rough: in our test on one face of a metal, it went from 0.8 to 1.9 N/m with the mesh and the thickness.", "The cut leaves half of one plane on each side, and a face that ends in a whole plane can have very different values.", "The cut breaks 5.9 Sr–Au (3.14 Å) bonds per nm², for the two new faces together.", "The slab is bare and stoichiometric. A learned potential (PET-OMat) chose its cut and starting positions, from which r²SCAN+rVV10 relaxed it. A reconstruction may have been missed, and no other thickness was tried.", "The values leave out spin–orbit coupling."], "caution": "Some of these results are doubtful; see the notes after them.", "structure": {"cell": {"a": 7.669, "c": 21.478}, "sites": [["Sr", "6c", 0, 0, 0.2295], ["Sr", "18h", 0.1666, 0.8334, 0.5634], ["Au", "3a", 0, 0, 0], ["N", "3b", 0, 0, 0.5], ["N", "9d", 0.5, 0, 0.5]], "relaxed_in": "r²SCAN+rVV10", "starting_structure": "a calculated one from the Alexandria database", "slab": {"atoms": 52, "thickness_A": 14.3, "surface_cell": {"a": 7.67, "b": 13.28, "gamma": 90.0}}}, "values": {"surface_energy_J_per_m2": 0.55, "work_function_eV": 3.33, "tensile_surface_stress_averaged_over_directions_N_per_m": -0.1, "outer_atoms_move_out_from_slab_middle_A": {"Au": -0.03}}, "ground_state": {"method": "r²SCAN+rVV10", "program": "dft", "energy_above_hull_meV_per_atom": 0, "magnetic_order": "none"}, "notes_on_the_results": {"notes": ["Those differ slightly, which adds to the error of any difference between the runs, and can by itself fail a check.", "Another cut of this face gives 0.57 J/m², as the mean of its two sides."]}, "run_times": {"this_property": ["The learned potential PET-OMat, first guess at the structure, which DFT may not use (13 atoms): 9 s on 4 vCPUs (AMD EPYC).", "The learned potential PET-OMat, screening and relaxations of candidate slabs, 3 runs (at most 112 atoms): from 82 s (1 face) to 7.0 min (13 faces) on 16 vCPUs (AMD EPYC), summing to 10 min.", "r²SCAN+rVV10 relaxation in a fixed cell, 3 runs (cell with vacuum, 5 steps): from 19 s (26 atoms, 25 k-points) to 86 s (52 atoms, 15 k-points) on 16 vCPUs, summing to 2.6 min.", "r²SCAN+rVV10 single point, 7 runs: from 18 s (13 atoms, 640 k-points) to 2.1 min (26 atoms, 400 k-points) on 16 vCPUs, summing to 9.2 min.", "r²SCAN+rVV10 relaxation in a fixed cell (26 atoms, 25 k-points, cell with vacuum, 7 steps): 10 min on 16 vCPUs (Intel Xeon).", "r²SCAN+rVV10 single point (26 atoms, 64 k-points, cell with vacuum): 3.8 min on 16 vCPUs (Intel Xeon).", "Together these used 9.6 vCPU-hours.", "These runs were for 4 cuts of its faces together."]}}